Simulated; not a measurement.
{"material": "amorphous Ti₀.₈Al₀.₂O₁.₉ on GaN", "family": "amorphous insulators on GaN and silicon carbide", "design": {"channel": "GaN", "host": "Ti", "guest": "Al", "share": 0.2, "nitrogen": 0}, "what": "one cell of amorphous Ti₀.₈Al₀.₂O₁.₉", "formula": "Al8Ti32O76", "method": "Quenched from the melt with the learned potential PET-MAD, which also gave the vibrations, and relaxed with its cell in r²SCAN (our DFT code). The gap with vibrations is from one snapshot, so its difference from the gap at rest is noisy. A gap is at Γ. It passes over one filled level for every 20 anions, and up to as many empty ones that are spread over fewer than ten atoms. The number of empty levels that are passed over is 2 in r²SCAN, 0 in HSE06, and in dielectric-dependent PBE0 0 at rest and 1 in the snapshot. So those four gaps may not all end on the same level. With no empty level passed over in each, and the same filled ones, the gaps would be 3.41, 4.63, 5.49 and 5.19 eV. Our DFT code is version 0.2.0, and VASP is version 6.6.1, in our patched build r10. PET-MAD gives forces in two ways, as the gradient of its energy and by a quicker direct prediction, which needn't agree with it. This cell was quenched with the gradient, and the glasses in the method's own check against measurements with the direct forces. The optical permittivity is from r²SCAN in VASP.", "check_against_measurements": {"summary": "Barriers for holes were compared with 18 photoemission values from three groups, mostly of simple oxides on GaN. A change of insulator within one group's values was 0.63 eV off, against 1.03 eV for predicting no change, but among the metal oxides alone it was hardly better than predicting no change. Barriers for electrons failed the same check (1.6 eV off, no better than no change), and oxynitrides, the interface's own dipole and the other properties are unchecked.", "properties": {"barrier for holes": {"bar": "missed, with an error in a change of 0.63 eV, where 0.5 was allowed and predicting no change gives 1.03", "least_change_taken_as_resolved": "0.65 eV"}}, "failed": {"barrier for electrons": "an error in a change of 1.63 eV, against a bar of 0.50 and 1.60 for predicting no change"}}, "known_limit": "Against 12 measured cases on GaN and SiC, ten of this method's conduction edges were within about 0.8 eV, as often high as low. MgO's was about 3 eV too low, and that of an oxide of Al and Ti 1.5 eV too high. So a change in the barrier for electrons between insulators was no better than predicting none.", "caveats": ["By our own rule, a cell is partly crystallised if its cations' strongest Bragg peak is over half a perfect crystal's. Glassy ones have 0.15 to 0.4 of it, and some lie between.", "The hybrid's gaps of these glasses can miss those of real films by about 2 eV either way. Silica's is 9.9 eV against a measured 8.9 (Afanas'ev and Stesmans, 2000), and MgO's barriers on GaN are 2.3 eV for holes and 0.1 for electrons, against a measured 1.2 and 2.8 (Supardan and colleagues, 2019)."], "quench_ps": 13.8, "partly_crystallised": false, "density_g_cm3": 2.978, "optical_permittivity_zz": 3.869, "gap_ev": {"r2scan": 3.533, "hse06": 4.634, "dielectric_dependent_pbe0": 5.486, "dielectric_dependent_pbe0_with_vibrations": 5.39}, "cations": {"Al": {"anions_around": 4.25, "median_bond_angstrom": 1.767}, "Ti": {"anions_around": 4.906, "median_bond_angstrom": 1.886}}, "largest_force_left_ev_angstrom": 0.03, "structure_from_learned_potential": {"lattice_angstrom": [[11.839, 0.0, 0.0], [0.0, 11.839, 0.0], [0.0, 0.0, 11.839]], "sites_fractional": [["O", 0.5901, 0.2487, 0.4997], ["O", 0.7796, 0.4928, 0.8318], ["O", 0.3203, 0.3696, 0.2464], ["O", 0.9487, 0.245, 0.3783], ["Ti", 0.3467, 0.8974, 0.666], ["O", 0.4519, 0.642, 0.5288], ["O", 0.4798, 0.8551, 0.6209], ["Ti", 0.629, 0.0369, 0.1847], ["Ti", 0.7692, 0.341, 0.8338], ["Ti", 0.9897, 0.893, 0.2604], ["O", 0.7389, 0.7049, 0.8801], ["Al", 0.4354, 0.2648, 0.9795], ["Ti", 0.8563, 0.1615, 0.2696], ["O", 0.6166, 0.9273, 0.8471], ["Ti", 0.7482, 0.8517, 0.8435], ["O", 0.7114, 0.1747, 0.174], ["Ti", 0.1036, 0.6282, 0.8883], ["Ti", 0.8105, 0.595, 0.9576], ["Ti", 0.0475, 0.2357, 0.7763], ["Ti", 0.1192, 0.4375, 0.5508], ["O", 0.1902, 0.895, 0.6063], ["O", 0.4326, 0.2365, 0.6716], ["O", 0.0243, 0.2789, 0.9155], ["O", 0.7516, 0.1102, 0.6224], ["Ti", 0.3438, 0.5858, 0.612], ["Ti", 0.8705, 0.0363, 0.6679], ["O", 0.0971, 0.7569, 0.9763], ["O", 0.4113, 0.3492, 0.8566], ["O", 0.8053, 0.3096, 0.9826], ["O", 0.8607, 0.8922, 0.934], ["O", 0.7053, 0.9096, 0.2273], ["Al", 0.9605, 0.8199, 0.012], ["O", 0.4746, 0.5905, 0.1868], ["O", 0.884, 0.7788, 0.2705], ["O", 0.0262, 0.9036, 0.1132], ["O", 0.459, 0.6172, 0.9352], ["Ti", 0.7249, 0.7986, 0.3307], ["Ti", 0.0769, 0.941, 0.5127], ["O", 0.3542, 0.9611, 0.8073], ["O", 0.4067, 0.4213, 0.0493], ["O", 0.1665, 0.3267, 0.4173], ["O", 0.5784, 0.8245, 0.4123], ["O", 0.2995, 0.6971, 0.0959], ["O", 0.8036, 0.8182, 0.4636], ["O", 0.0928, 0.317, 0.1332], ["Ti", 0.6325, 0.5896, 0.1726], ["O", 0.3152, 0.2187, 0.0541], ["O", 0.7527, 0.4172, 0.4131], ["O", 0.0084, 0.8027, 0.5585], ["O", 0.9645, 0.5556, 0.8921], ["O", 0.8996, 0.6879, 0.0622], ["O", 0.1098, 0.8942, 0.3661], ["Ti", 0.3307, 0.3541, 0.4101], ["Ti", 0.1841, 0.7861, 0.123], ["O", 0.5648, 0.4457, 0.5959], ["O", 0.5678, 0.0273, 0.0467], ["Ti", 0.3715, 0.4947, 0.9139], ["O", 0.0733, 0.4612, 0.7043], ["O", 0.6959, 0.6513, 0.2979], ["O", 0.1575, 0.0767, 0.458], ["O", 0.9649, 0.0432, 0.5498], ["Al", 0.6763, 0.1271, 0.4957], ["Ti", 0.4915, 0.9749, 0.9264], ["O", 0.4361, 0.8516, 0.9962], ["Al", 0.4513, 0.1521, 0.5459], ["O", 0.296, 0.7308, 0.6755], ["O", 0.9188, 0.5314, 0.2648], ["O", 0.8563, 0.3255, 0.205], ["O", 0.2462, 0.9061, 0.1954], ["O", 0.3714, 0.2179, 0.4416], ["O", 0.5145, 0.0319, 0.2771], ["O", 0.9523, 0.1138, 0.7709], ["O", 0.0867, 0.7108, 0.2136], ["O", 0.7356, 0.5175, 0.0623], ["Ti", 0.9272, 0.4991, 0.7368], ["Ti", 0.8231, 0.7516, 0.5974], ["Ti", 0.1385, 0.7342, 0.6249], ["Ti", 0.2402, 0.995, 0.3226], ["O", 0.4385, 0.1323, 0.8904], ["O", 0.7504, 0.1183, 0.3722], ["Al", 0.4987, 0.9521, 0.4003], ["Ti", 0.9581, 0.2765, 0.0686], ["O", 0.9312, 0.0221, 0.298], ["Al", 0.5513, 0.7513, 0.5438], ["O", 0.1971, 0.1765, 0.7828], ["Ti", 0.2317, 0.2592, 0.1685], ["O", 0.2227, 0.5392, 0.9075], ["O", 0.08, 0.701, 0.7593], ["O", 0.6105, 0.7136, 0.0887], ["Al", 0.4481, 0.4423, 0.1992], ["Ti", 0.3389, 0.1251, 0.7666], ["O", 0.1736, 0.6014, 0.5551], ["Ti", 0.4971, 0.3706, 0.7182], ["O", 0.934, 0.143, 0.1188], ["O", 0.8889, 0.3392, 0.7343], ["O", 0.6783, 0.7183, 0.613], ["O", 0.4041, 0.5134, 0.7379], ["O", 0.2231, 0.1337, 0.2548], ["O", 0.4755, 0.4252, 0.3716], ["O", 0.3545, 0.0553, 0.6215], ["Ti", 0.6033, 0.396, 0.4592], ["O", 0.3523, 0.9435, 0.4087], ["O", 0.9951, 0.4551, 0.4713], ["O", 0.2978, 0.44, 0.541], ["Ti", 0.4541, 0.7097, 0.0551], ["Ti", 0.8918, 0.4106, 0.3495], ["Al", 0.9475, 0.6593, 0.2056], ["O", 0.6018, 0.4168, 0.1946], ["O", 0.6282, 0.3209, 0.7817], ["O", 0.8836, 0.6091, 0.6434], ["Ti", 0.6916, 0.3182, 0.1064], ["O", 0.0756, 0.2716, 0.6043], ["O", 0.5782, 0.2746, 0.0239], ["O", 0.8253, 0.8807, 0.7031], ["O", 0.5509, 0.0455, 0.5046], ["Ti", 0.0778, 0.2091, 0.4645]]}, "structure_after_r2scan": {"lattice_angstrom": [[11.604, 0.043, -0.074], [0.043, 11.665, 0.343], [-0.074, 0.343, 12.22]], "sites_fractional": [["O", 0.5903, 0.2522, 0.513], ["O", 0.7783, 0.4911, 0.8439], ["O", 0.3299, 0.3679, 0.244], ["O", 0.9542, 0.2446, 0.3742], ["Ti", 0.3469, 0.8994, 0.6666], ["O", 0.4465, 0.6472, 0.5269], ["O", 0.4812, 0.8561, 0.6231], ["Ti", 0.6221, 0.0337, 0.1779], ["Ti", 0.7667, 0.337, 0.8471], ["Ti", 0.9882, 0.888, 0.263], ["O", 0.7434, 0.7065, 0.8807], ["Al", 0.4376, 0.2622, 0.9737], ["Ti", 0.8555, 0.1602, 0.2727], ["O", 0.6137, 0.9308, 0.8424], ["Ti", 0.7493, 0.856, 0.8374], ["O", 0.7126, 0.1667, 0.1748], ["Ti", 0.1019, 0.6417, 0.901], ["Ti", 0.8118, 0.5925, 0.9625], ["Ti", 0.0482, 0.2501, 0.7762], ["Ti", 0.1163, 0.4284, 0.5513], ["O", 0.1875, 0.897, 0.6053], ["O", 0.4335, 0.2389, 0.6699], ["O", 0.0239, 0.2713, 0.9157], ["O", 0.756, 0.1103, 0.6222], ["Ti", 0.3369, 0.5866, 0.6075], ["Ti", 0.8819, 0.0388, 0.6662], ["O", 0.0946, 0.775, 0.9777], ["O", 0.413, 0.3504, 0.8517], ["O", 0.8096, 0.3065, 0.9927], ["O", 0.8571, 0.9032, 0.9282], ["O", 0.702, 0.9078, 0.2307], ["Al", 0.9553, 0.831, 0.0144], ["O", 0.4674, 0.5878, 0.174], ["O", 0.882, 0.7708, 0.2703], ["O", 0.0172, 0.9068, 0.1182], ["O", 0.4573, 0.6246, 0.9236], ["Ti", 0.7219, 0.791, 0.3341], ["Ti", 0.0762, 0.9416, 0.5056], ["O", 0.355, 0.96, 0.8031], ["O", 0.399, 0.4212, 0.0324], ["O", 0.1659, 0.3312, 0.4169], ["O", 0.5804, 0.8272, 0.417], ["O", 0.2907, 0.6909, 0.0825], ["O", 0.8057, 0.8024, 0.4619], ["O", 0.1023, 0.3233, 0.1238], ["Ti", 0.6306, 0.5862, 0.1719], ["O", 0.3286, 0.2105, 0.0613], ["O", 0.7534, 0.4167, 0.4099], ["O", 0.0027, 0.8056, 0.5636], ["O", 0.9678, 0.5544, 0.9015], ["O", 0.8985, 0.6915, 0.0617], ["O", 0.1118, 0.885, 0.367], ["Ti", 0.3333, 0.3629, 0.4067], ["Ti", 0.1841, 0.7885, 0.1213], ["O", 0.5788, 0.4517, 0.6076], ["O", 0.5701, 0.024, 0.0405], ["Ti", 0.3714, 0.5008, 0.8958], ["O", 0.0705, 0.4332, 0.7134], ["O", 0.6835, 0.6476, 0.2967], ["O", 0.1611, 0.0722, 0.4468], ["O", 0.9722, 0.0518, 0.5463], ["Al", 0.6793, 0.1309, 0.4989], ["Ti", 0.4909, 0.9759, 0.9235], ["O", 0.4271, 0.8548, 0.9972], ["Al", 0.4545, 0.1575, 0.5478], ["O", 0.294, 0.7287, 0.6752], ["O", 0.9187, 0.5259, 0.2567], ["O", 0.8538, 0.3212, 0.2056], ["O", 0.2498, 0.9008, 0.1966], ["O", 0.3718, 0.2232, 0.4422], ["O", 0.5095, 0.0361, 0.2721], ["O", 0.9606, 0.1176, 0.7627], ["O", 0.0896, 0.7071, 0.2111], ["O", 0.7355, 0.5115, 0.0685], ["Ti", 0.9312, 0.4955, 0.7526], ["Ti", 0.8254, 0.7504, 0.6014], ["Ti", 0.1332, 0.7341, 0.6352], ["Ti", 0.2412, 0.9866, 0.3188], ["O", 0.4366, 0.1327, 0.8877], ["O", 0.7533, 0.1309, 0.3796], ["Al", 0.5011, 0.9588, 0.3987], ["Ti", 0.9648, 0.2736, 0.0682], ["O", 0.9262, 0.0131, 0.3079], ["Al", 0.5497, 0.7535, 0.5473], ["O", 0.2011, 0.1865, 0.7806], ["Ti", 0.2409, 0.2577, 0.1655], ["O", 0.2206, 0.5457, 0.8967], ["O", 0.0736, 0.7073, 0.7697], ["O", 0.6103, 0.7099, 0.0812], ["Al", 0.4407, 0.4397, 0.1695], ["Ti", 0.3398, 0.1269, 0.7619], ["O", 0.1603, 0.5996, 0.5726], ["Ti", 0.5012, 0.3697, 0.7187], ["O", 0.9455, 0.1412, 0.1294], ["O", 0.8803, 0.338, 0.7449], ["O", 0.6781, 0.7172, 0.6192], ["O", 0.4036, 0.5151, 0.7314], ["O", 0.2226, 0.1312, 0.2521], ["O", 0.4782, 0.4345, 0.3955], ["O", 0.354, 0.0595, 0.6202], ["Ti", 0.6079, 0.4041, 0.4737], ["O", 0.3536, 0.9378, 0.4091], ["O", 0.9922, 0.4547, 0.4682], ["O", 0.2912, 0.4437, 0.5365], ["Ti", 0.4493, 0.7057, 0.0446], ["Ti", 0.8934, 0.407, 0.3493], ["Al", 0.9474, 0.6584, 0.2016], ["O", 0.5918, 0.4103, 0.1923], ["O", 0.6283, 0.3088, 0.7897], ["O", 0.8897, 0.6057, 0.6545], ["Ti", 0.693, 0.3189, 0.1102], ["O", 0.075, 0.2675, 0.5976], ["O", 0.5815, 0.2776, 0.0223], ["O", 0.829, 0.8805, 0.7013], ["O", 0.5512, 0.049, 0.4995], ["Ti", 0.0811, 0.2061, 0.4636]]}, "run_times": ["r²SCAN and HSE06 on the channel's crystal in our DFT code (4 atoms): 11 s on 16 vCPUs (Intel Xeon).", "melt and quench of the insulator on the channel with PET-MAD, 10 runs (293 atoms): 1,345 to 2,714 s each on 16 vCPUs (AMD EPYC, Intel Xeon).", "r²SCAN relaxation of the stack in our DFT code, 10 runs (383 atoms): 422 to 1,247 s each on 16 vCPUs (AMD EPYC, Intel Xeon).", "melt, quench and vibrations of the glass with PET-MAD, on its energy's gradient, 6 runs (116 atoms): 3,878 to 4,154 s each on 4 vCPUs (AMD EPYC).", "r²SCAN relaxation of the glass in our DFT code, 6 runs (116 atoms): 166 to 371 s each on 16 vCPUs (AMD EPYC).", "levels of the glass in our DFT code, once with HSE06 and twice with dielectric-dependent PBE0, 6 runs (116 atoms): 384 to 989 s each on 16 vCPUs (AMD EPYC, Intel Xeon)."]}